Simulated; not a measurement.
{"formula": "Cd3(AsO4)2", "space_group": "P-1", "property": "refractive index and optical absorption", "method": {"name": "r²SCAN by independent particles, moved to HSE06's gap, without excitons, local fields, phonons or spin–orbit coupling", "program": "dft", "known_error": "In our tests on 54 crystals with direct gaps over 1.2 eV, it missed the refractive index measured below the gap by 3% on average, while Abbe numbers were about a quarter too high, and absorption near the edge was often only half the measured."}, "notes": ["The onsets share the error of HSE06's gap. In our tests on 31 oxides and halides of Zn, Cd, Ga, In, Ge, Sn or Sb, HSE06's gap was nearly always narrower than the measured one, by 0.55 eV on average.", "The remaining notes are on the crystal's structure and ground state.", "The gap of an oxide of Zn, Cd, In or tetravalent Sn in r²SCAN is often half the real one."], "values": {"refractive_index_at_long_wavelengths": 1.86, "electronic_permittivity": 3.46, "refractive_index_at_589_nm": 1.9, "refractive_index_at_589_nm_by_polarisation": {"at 60° from c": 1.86, "at 32° from c": 1.9, "at 19° from a": 1.92}, "birefringence_at_long_wavelengths": 0.065, "birefringence_at_589_nm": 0.065, "abbe_number": 32, "onset_of_direct_absorption_at_1_per_μm_eV": 3.84, "onset_above_band_gap_eV": 0.53, "onset_of_direct_absorption_at_10_per_μm_eV": 4.85, "direct_absorption_at_589_nm_per_μm": 0, "efficiency_of_an_ideal_solar_cell_0.5_μm_thick_by_direct_absorption_percent": 0.3}, "structure": {"cell": {"a": 5.466, "b": 5.384, "c": 6.805, "alpha": 69.42, "beta": 84.1, "gamma": 68.58}, "sites": [["Cd", "1a", 0, 0, 0], ["Cd", "2i", 0.2483, 0.5358, 0.6437], ["As", "2i", 0.3689, 0.1634, 0.2257], ["O", "2i", 0.1799, 0.3803, 0.3557], ["O", "2i", 0.2296, 0.2607, 0.9866], ["O", "2i", 0.3261, 0.8195, 0.7947], ["O", "2i", 0.364, 0.8283, 0.3421]], "relaxed_in": "r²SCAN", "starting_structure": "a calculated one from the Open Quantum Materials Database"}, "ground_state": {"method": "r²SCAN", "program": "dft", "energy_above_hull_meV_per_atom": 10, "magnetic_order": "none"}, "notes_on_the_results": {"notes": ["Every transition is moved up by 1.12 eV, which makes the least direct gap 3.44 eV, as in HSE06. The band gap in HSE06 is 3.32 eV, and without phonons nothing is absorbed between the two.", "The transition across r²SCAN's least direct gap, at Γ, is forbidden or nearly so: its Kane energy 2|p|²/m is under 0.01 eV. The first transition at that point whose mean Kane energy is 1 eV or more lies 0.56 eV higher.", "Direct absorption that is under 1 per μm, but can still matter in a thick piece, begins at the least direct gap of 3.44 eV.", "Some polarisation reaches 1 per μm at 3.78 eV, and at 4.11 eV all of them do, a spread of 0.34 eV. The first polarisation lies at 50° from b and the last at 44° from a, 79° apart.", "The remaining notes are on the crystal's structure and ground state.", "The crystal lies 10 meV per atom above another structure of this formula, a measured one (COD 8103650) in space group P2_1/c."]}, "run_times": {"this_property": ["HSE06 single point with band energies (13 atoms, 60 k-points, bands at 6 k-points): 21 s on 16 vCPUs (Intel Xeon).", "r²SCAN single point with independent-particle optics (13 atoms, 120 k-points, 108 bands, k·p interpolation between the k-points): 1.7 min on 4 vCPUs (Intel Xeon).", "r²SCAN single point with independent-particle optics (13 atoms, 120 k-points, 1 k-point for the optics, 19 empty bands): 39 s on 4 vCPUs (Intel Xeon).", "Together these used 15 vCPU-minutes."]}}